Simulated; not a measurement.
{"material": "amorphous Hf₆₃Zr₃₇ oxide", "nominal_atomic_percent": {"Hf": 21.0, "O": 66.67, "Zr": 12.33}, "how_its_cells_were_made": "The learned potential PET-MAD-S 1.6 cooled 6 melts of about 100 atoms (starting temperature 4200 to 4400 K) at 93 to 98 K/ps, with its pressure corrected to DFT's, to 45% of their starting temperature, and then to 300 K in a few ps. VASP, in r²SCAN+rVV10 without spin, then relaxed each glass's atoms and volume at 0 K. Springs kept the hot anions from pairing. So fast a quench leaves more disorder than a real glass has, and the composition may really crystallise or unmix.", "cell": "Number 2 of 6. One cell's values scatter about the glass's.", "atoms_in_the_cell": {"Hf": 21, "O": 68, "Zr": 13}, "structure": {"method": "A learned potential's quench, last relaxed in r²SCAN+rVV10 by our DFT code.", "cubic_cell_side_angstrom": 10.738, "positions_angstrom": {"Hf": [[6.43, 0.86, 6.3], [3.49, 2.7, 7.53], [1.75, 5.35, 8.14], [7.98, 3.65, 6.08], [7.64, 5.84, 9.41], [1.97, 10.7, 9.51], [10.58, 8.06, 9.68], [4.66, 4.33, 10.34], [10.28, 3.02, 9.15], [0.32, 2.41, 6.14], [7.53, 5.92, 3.51], [3.55, 7.78, 9.52], [9.84, 10.23, 7.26], [10.03, 3.67, 3.27], [5.03, 3.79, 4.59], [7.7, 3.18, 0.72], [3.25, 0.91, 4.57], [1.57, 5.8, 4.46], [6.94, 9.25, 8.64], [6.67, 8.69, 5.12], [8.8, 10.71, 0.3]], "O": [[1.53, 7.04, 9.21], [8.8, 4.27, 9.97], [8.19, 4.04, 2.46], [0.19, 6.95, 0.68], [5.22, 9.8, 6.03], [2.19, 0.93, 2.84], [0.85, 1.63, 10.31], [3.02, 3.65, 0.75], [10.45, 1.34, 7.85], [3.12, 9.29, 8.2], [0.58, 9.59, 8.55], [1.43, 3.31, 7.7], [3.13, 0.74, 0.43], [10.34, 8.45, 6.3], [8.92, 9.66, 9.08], [1.57, 9.04, 2.73], [5.03, 7.34, 5.27], [6.96, 10.46, 10.42], [7.56, 2.14, 7.26], [5.54, 5.2, 2.99], [3.36, 4.38, 8.73], [8.95, 1.88, 10.39], [2.39, 6.16, 2.56], [6.7, 2.46, 4.76], [7.47, 7.68, 10.25], [5.87, 2.25, 0.85], [10.57, 0.34, 5.46], [0.79, 3.91, 4.59], [6.37, 7.75, 3.18], [10.39, 9.46, 0.49], [5.65, 5.72, 8.95], [3.32, 1.06, 8.63], [7.13, 10.66, 4.29], [0.78, 5.92, 6.43], [4.74, 4.07, 6.61], [9.77, 3.78, 7.19], [6.55, 5.02, 5.23], [6.51, 7.81, 7.29], [3.62, 6.81, 7.58], [5.24, 8.75, 9.89], [3.48, 5.14, 4.62], [5.12, 2.71, 9.18], [8.12, 7.31, 5.08], [4.44, 2.28, 3.36], [5.28, 10.46, 1.28], [0.07, 7.1, 3.89], [2.44, 9.08, 10.69], [2.26, 2.16, 5.79], [10.4, 1.78, 2.55], [9.44, 6.86, 8.49], [9.08, 5.03, 4.73], [4.46, 10.35, 3.55], [3.54, 6.09, 10.73], [0.63, 4.06, 1.79], [8.61, 6.68, 2.09], [7.7, 5.36, 7.36], [4.32, 8.09, 1.75], [6.57, 4.8, 0.26], [8.13, 9.32, 1.71], [0.74, 4.6, 9.77], [5.9, 0.22, 8.25], [4.6, 1.64, 6.02], [7.92, 1.22, 2.03], [9.32, 2.44, 4.86], [7.86, 9.97, 6.68], [9.88, 9.59, 3.57], [2.38, 10.08, 5.54], [2.46, 7.62, 4.96]], "Zr": [[9.12, 0.66, 3.74], [9.96, 8.09, 2.13], [1.7, 2.21, 1.33], [9.51, 6.52, 6.39], [1.7, 5.52, 0.74], [0.84, 9.04, 4.64], [3.62, 8.64, 6.38], [4.3, 6.76, 3.33], [6.34, 8.63, 1.05], [5.12, 0.89, 10.06], [5.91, 1.0, 2.74], [5.57, 5.96, 6.93], [3.16, 9.84, 1.84]]}}, "density": {"method": "The volume that VASP's r²SCAN+rVV10 gave after the learned potential's quench.", "known_error": "It was 4% from the measured density (root mean square) in 45 oxide glasses and dense films.", "g_per_cm3": 8.08}, "thermal_conductivity": {"method": "Calculated by the harmonic theory of Allen and Feldman, in r²SCAN+rVV10 without spin, by our plane-wave PAW DFT code. That relaxed the cell's atoms again at its volume, to 0.003 eV/Å, and found its force constants by perturbation theory, at 500 eV and Γ. They were interpolated to 4×4×4 wavevectors, with the long-ranged forces of the Born charges. A mode's diffusivity sums its couplings to the others by the heat flux, and we gave that sum's delta function a Gaussian's standard deviation of 1.1 meV, which is four spacings of the lower half of the modes. The modes have Bose–Einstein statistics, and the structure is frozen at every temperature. Anharmonicity, the long free paths of sound waves, any electrons' heat and a film's interfaces are left out.", "known_error": "It usually reads low, and it failed its check on films. For about 55 bulk oxide glasses at room temperature, it gave a median 0.8 of the measured value, and 0.65 to 1.1 for eight in ten. About a quarter of those were measured as diffusivities, which we multiplied by our own heat capacities. For 19 oxide and nitride films the median was 0.8 too, but that range was 0.5 to 1.6, and it predicted the changes between one laboratory's films no better than assuming none. In–Zn and In–Ga–Zn oxides read 0.45 to 0.75, and no oxide of Hf or Zr could be checked. Other temperatures are nearly unchecked, and the cold values can be much lower still, as Si₃N₄'s was at 100 K.", "at_300_k_w_per_m_k": 0.984, "along_x_y_and_z_at_300_k_w_per_m_k": [0.994, 1.04, 0.914], "by_temperature_w_per_m_k": {"100 K": 0.473, "150 K": 0.663, "200 K": 0.807, "250 K": 0.91, "300 K": 0.984, "400 K": 1.08, "500 K": 1.13, "600 K": 1.16}}, "dielectric_response": {"method": "Perturbation theory in r²SCAN+rVV10 by our DFT code, on a shifted 2×2×2 mesh, with the ions' part from the harmonic modes at Γ. One soft mode can dominate that part in a cell.", "known_error": "These weren't themselves checked against measurements. In 356 oxide cells both constants were a median 2% above those of a method in VASP, whose static constant erred by about 25% against measured oxides. That one was 1.6 to 1.8 times too high for five of nine films with much La or Zr, and only 0.4 to 0.6 of the four highest measured constants, those of Nb₂O₅, SrTa₂O₆, LaLuO₃ and a bismuth borate.", "electronic_dielectric_constant": 4.6, "static_dielectric_constant": 23.1, "mean_born_charges_e": {"Hf": 5.04, "O": -2.54, "Zr": 5.16}}, "run_times": ["r²SCAN+rVV10 relaxation, perturbation theory with a field and Allen–Feldman sums in our DFT code (102 atoms): 733 s on 16 vCPUs (AMD EPYC)."]}